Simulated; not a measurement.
{"series": "Ions by the loss of OH from Y(OH)X2, in the gas", "what_changes": "the ligand X", "about": "These values are gathered from the members' own records, and the series may have further members that aren't given here. A pair of members is compared in the methods that have both. The methods disagree on it if two put it in opposite orders, each by more than any stated margin, and it's otherwise too close to tell if one is within that margin. Signs are counted likewise. A percentage is null where the mean size is within the margin. Agreement between methods doesn't show that they're right.", "quantities": [{"quantity": "the threshold at 0 K of dissociative attachment, with the electron on what is lost, in eV", "methods_and_checks": ["A threshold is the least energy that an electron has to bring for the parts at rest, with no barrier or resonance calculated, and a negative one means that the step gives out energy. Single points in PySCF, in a triple-zeta basis with diffuse functions (quadruple zeta for CCSD(T)), on ωB97X-D3(BJ) structures, with a shared spin–orbit shift and, unless the value is vertical, zero-point energy. A member may never have been made. Each ion has the lowest form that any start reached. Other isomers weren't searched for, and may lie lower. Thresholds of attachment aren't checked against measurements."], "members": [{"member": "e⁻ + YH2(OH) → YH2 + OH⁻ (X = H)", "ωB97M-V": 3.96, "PBE0-D3(BJ)": 3.85, "r²SCAN-D4": 3.84, "B2GP-PLYP-D3(BJ)": 3.9, "CCSD(T)": 3.94}, {"member": "e⁻ + YMe2(OH) → YMe2 + OH⁻ (X = Me)", "ωB97M-V": 3.8, "PBE0-D3(BJ)": 3.64, "r²SCAN-D4": 3.62, "B2GP-PLYP-D3(BJ)": 3.67, "CCSD(T)": 3.75}, {"member": "e⁻ + YEt2(OH) → YEt2 + OH⁻ (X = Et)", "note": "YEt2(OH) has 2 further Y–C contacts at a bonding distance (2.73 Å) and 2 further Y–H contacts at a bonding distance (2.36 Å). YEt2 has 2 further Y–C contacts at a bonding distance (2.75 Å) and 2 further Y–H contacts at a bonding distance (2.38 Å).", "ωB97M-V": 3.91, "PBE0-D3(BJ)": 3.76, "r²SCAN-D4": 3.77, "B2GP-PLYP-D3(BJ)": 3.83, "CCSD(T)": 3.84}, {"member": "e⁻ + YI2(OH) → YI2 + OH⁻ (X = I)", "ωB97M-V": 3.97, "PBE0-D3(BJ)": 3.89, "r²SCAN-D4": 3.94, "B2GP-PLYP-D3(BJ)": 3.75, "CCSD(T)": 3.92}, {"member": "e⁻ + Y(NMe2)2(OH) → Y(NMe2)2 + OH⁻ (X = NMe2, dimethylamido)", "ωB97M-V": 3.74, "PBE0-D3(BJ)": 3.59, "r²SCAN-D4": 3.58, "B2GP-PLYP-D3(BJ)": 3.62, "CCSD(T)": 3.63}, {"member": "e⁻ + Y(NEtMe)2(OH) → Y(NEtMe)2 + OH⁻ (X = NEtMe, ethylmethylamido)", "ωB97M-V": 3.78, "PBE0-D3(BJ)": 3.63, "r²SCAN-D4": 3.64, "B2GP-PLYP-D3(BJ)": 3.68}, {"member": "e⁻ + Y(OH)(OEt)2 → Y(OEt)2 + OH⁻ (X = OEt, ethoxo)", "ωB97M-V": 3.61, "PBE0-D3(BJ)": 3.46, "r²SCAN-D4": 3.47, "B2GP-PLYP-D3(BJ)": 3.47, "CCSD(T)": 3.52}, {"member": "e⁻ + Y(OH)(OiPr)2 → Y(OiPr)2 + OH⁻ (X = OiPr, isopropoxo)", "ωB97M-V": 3.62, "PBE0-D3(BJ)": 3.46, "r²SCAN-D4": 3.47, "B2GP-PLYP-D3(BJ)": 3.48}], "agreement": {"margin": 0.05, "all methods": {"on_each_member's_sign": {"agree": 8, "disagree": 0}, "on_each_pair's_order": {"agree": 21, "disagree": 2, "too_close_to_tell": 5}}, "PBE0-D3(BJ) against ωB97M-V": {"on_each_member's_sign": {"agree": 8, "disagree": 0}, "on_each_pair's_order": {"agree": 22, "disagree": 0, "too_close_to_tell": 6}, "mean_difference": -0.139, "mean_absolute_difference_as_percent_of_the_mean_size": 3.7, "mean_absolute_difference_in_changes_between_members_as_percent_of_their_mean_size": 17.1}, "r²SCAN-D4 against ωB97M-V": {"on_each_member's_sign": {"agree": 8, "disagree": 0}, "on_each_pair's_order": {"agree": 22, "disagree": 0, "too_close_to_tell": 6}, "mean_difference": -0.132, "mean_absolute_difference_as_percent_of_the_mean_size": 3.5, "mean_absolute_difference_in_changes_between_members_as_percent_of_their_mean_size": 26.9}, "B2GP-PLYP-D3(BJ) against ωB97M-V": {"on_each_member's_sign": {"agree": 8, "disagree": 0}, "on_each_pair's_order": {"agree": 21, "disagree": 1, "too_close_to_tell": 6}, "mean_difference": -0.124, "mean_absolute_difference_as_percent_of_the_mean_size": 3.3, "mean_absolute_difference_in_changes_between_members_as_percent_of_their_mean_size": 32.6}, "CCSD(T) against ωB97M-V": {"on_each_member's_sign": {"agree": 6, "disagree": 0}, "on_each_pair's_order": {"agree": 13, "disagree": 0, "too_close_to_tell": 2}, "mean_difference": -0.065, "mean_absolute_difference_as_percent_of_the_mean_size": 1.7, "mean_absolute_difference_in_changes_between_members_as_percent_of_their_mean_size": 23.0}}}, {"quantity": "the threshold at 0 K of dissociative ionisation, in eV", "methods_and_checks": ["A threshold is the least energy that an electron has to bring for the parts at rest, with no barrier or resonance calculated, and a negative one means that the step gives out energy. Single points in PySCF, in a triple-zeta basis with diffuse functions (quadruple zeta for CCSD(T)), on ωB97X-D3(BJ) structures, with a shared spin–orbit shift and, unless the value is vertical, zero-point energy. A member may never have been made. Each ion has the lowest form that any start reached. Other isomers weren't searched for, and may lie lower. The check that follows covers only the members that are marked as within it. On 16 measured thresholds of dissociative ionisation (of halomethanes, three hydrides and three carbonyls), ωB97M-V is off by a mean of 0.25 eV (2.1%), which passes the limit of 3% that was set beforehand, as do its trends."], "members": [{"member": "e⁻ + YH2(OH) → YH2⁺ + OH + 2 e⁻ (X = H)", "ωB97M-V": 11.81, "PBE0-D3(BJ)": 11.65, "r²SCAN-D4": 11.68, "B2GP-PLYP-D3(BJ)": 11.83, "CCSD(T)": 11.92}, {"member": "e⁻ + YMe2(OH) → YMe2⁺ + OH + 2 e⁻ (X = Me)", "ωB97M-V": 11.18, "PBE0-D3(BJ)": 10.95, "r²SCAN-D4": 10.94, "B2GP-PLYP-D3(BJ)": 11.16, "CCSD(T)": 11.31}, {"member": "e⁻ + YEt2(OH) → YEt2⁺ + OH + 2 e⁻ (X = Et)", "note": "YEt2(OH) has 2 further Y–C contacts at a bonding distance (2.73 Å) and 2 further Y–H contacts at a bonding distance (2.36 Å).", "ωB97M-V": 10.68, "PBE0-D3(BJ)": 10.46, "r²SCAN-D4": 10.46, "B2GP-PLYP-D3(BJ)": 10.68, "CCSD(T)": 10.77}, {"member": "e⁻ + YI2(OH) → YI2⁺ + OH + 2 e⁻ (X = I)", "ωB97M-V": 12.16, "PBE0-D3(BJ)": 11.89, "r²SCAN-D4": 11.92, "B2GP-PLYP-D3(BJ)": 11.93, "CCSD(T)": 12.2}, {"member": "e⁻ + Y(NMe2)2(OH) → Y(NMe2)2⁺ + OH + 2 e⁻ (X = NMe2, dimethylamido)", "ωB97M-V": 10.56, "PBE0-D3(BJ)": 10.34, "r²SCAN-D4": 10.33, "B2GP-PLYP-D3(BJ)": 10.53, "CCSD(T)": 10.64}, {"member": "e⁻ + Y(NEtMe)2(OH) → Y(NEtMe)2⁺ (rearranged) + OH + 2 e⁻ (X = NEtMe, ethylmethylamido)", "note": "Y(NEtMe)2⁺ has 2 new Y–C contacts at a bonding distance (2.81 Å). So this value isn't comparable with an intact ion's.", "ωB97M-V": 10.26, "PBE0-D3(BJ)": 10.05, "r²SCAN-D4": 10.07, "B2GP-PLYP-D3(BJ)": 10.21}, {"member": "e⁻ + Y(OH)(OEt)2 → Y(OEt)2⁺ + OH + 2 e⁻ (X = OEt, ethoxo)", "ωB97M-V": 10.65, "PBE0-D3(BJ)": 10.43, "r²SCAN-D4": 10.43, "B2GP-PLYP-D3(BJ)": 10.61, "CCSD(T)": 10.73}, {"member": "e⁻ + Y(OH)(OiPr)2 → Y(OiPr)2⁺ + OH + 2 e⁻ (X = OiPr, isopropoxo)", "ωB97M-V": 10.6, "PBE0-D3(BJ)": 10.37, "r²SCAN-D4": 10.37, "B2GP-PLYP-D3(BJ)": 10.55}], "agreement": {"margin": 0.05, "all methods": {"on_each_member's_sign": {"agree": 8, "disagree": 0}, "on_each_pair's_order": {"agree": 25, "disagree": 0, "too_close_to_tell": 3}}, "PBE0-D3(BJ) against ωB97M-V": {"on_each_member's_sign": {"agree": 8, "disagree": 0}, "on_each_pair's_order": {"agree": 25, "disagree": 0, "too_close_to_tell": 3}, "mean_difference": -0.22, "mean_absolute_difference_as_percent_of_the_mean_size": 2.0, "mean_absolute_difference_in_changes_between_members_as_percent_of_their_mean_size": 4.2}, "r²SCAN-D4 against ωB97M-V": {"on_each_member's_sign": {"agree": 8, "disagree": 0}, "on_each_pair's_order": {"agree": 25, "disagree": 0, "too_close_to_tell": 3}, "mean_difference": -0.213, "mean_absolute_difference_as_percent_of_the_mean_size": 1.9, "mean_absolute_difference_in_changes_between_members_as_percent_of_their_mean_size": 5.0}, "B2GP-PLYP-D3(BJ) against ωB97M-V": {"on_each_member's_sign": {"agree": 8, "disagree": 0}, "on_each_pair's_order": {"agree": 25, "disagree": 0, "too_close_to_tell": 3}, "mean_difference": -0.05, "mean_absolute_difference_as_percent_of_the_mean_size": 0.5, "mean_absolute_difference_in_changes_between_members_as_percent_of_their_mean_size": 9.8}, "CCSD(T) against ωB97M-V": {"on_each_member's_sign": {"agree": 6, "disagree": 0}, "on_each_pair's_order": {"agree": 14, "disagree": 0, "too_close_to_tell": 1}, "mean_difference": 0.0883, "mean_absolute_difference_as_percent_of_the_mean_size": 0.8, "mean_absolute_difference_in_changes_between_members_as_percent_of_their_mean_size": 4.6}}}, {"quantity": "the threshold at 0 K of dissociative attachment, with the electron on what remains, in eV", "methods_and_checks": ["A threshold is the least energy that an electron has to bring for the parts at rest, with no barrier or resonance calculated, and a negative one means that the step gives out energy. Single points in PySCF, in a triple-zeta basis with diffuse functions (quadruple zeta for CCSD(T)), on ωB97X-D3(BJ) structures, with a shared spin–orbit shift and, unless the value is vertical, zero-point energy. A member may never have been made. Each ion has the lowest form that any start reached. Other isomers weren't searched for, and may lie lower. Thresholds of attachment aren't checked against measurements."], "members": [{"member": "e⁻ + YH2(OH) → YH2⁻ + OH (X = H)", "note": "In the reference determinant of CCSD(T), YH2⁻ is a mixture of spins (⟨S²⟩ is 0.41, against 0.00 for a pure singlet), which makes CCSD(T) less sure.", "ωB97M-V": 4.85, "PBE0-D3(BJ)": 4.66, "r²SCAN-D4": 4.58, "B2GP-PLYP-D3(BJ)": 4.81, "CCSD(T)": 4.68}, {"member": "e⁻ + YMe2(OH) → YMe2⁻ + OH (X = Me)", "ωB97M-V": 4.6, "PBE0-D3(BJ)": 4.41, "r²SCAN-D4": 4.52, "B2GP-PLYP-D3(BJ)": 4.5, "CCSD(T)": 4.4}, {"member": "e⁻ + YEt2(OH) → YEt2⁻ (rearranged) + OH (X = Et)", "note": "YEt2(OH) has 2 further Y–C contacts at a bonding distance (2.73 Å) and 2 further Y–H contacts at a bonding distance (2.36 Å). YEt2⁻ has 2 stretched or broken Y–H bonds (3.64 Å). So this value isn't comparable with an intact ion's.", "ωB97M-V": 4.81, "PBE0-D3(BJ)": 4.64, "r²SCAN-D4": 4.79, "B2GP-PLYP-D3(BJ)": 4.73, "CCSD(T)": 4.59}, {"member": "e⁻ + YI2(OH) → YI2⁻ + OH (X = I)", "ωB97M-V": 3.84, "PBE0-D3(BJ)": 3.89, "r²SCAN-D4": 4.14, "B2GP-PLYP-D3(BJ)": 3.78, "CCSD(T)": 3.85}, {"member": "e⁻ + Y(NMe2)2(OH) → Y(NMe2)2⁻ + OH (X = NMe2, dimethylamido)", "ωB97M-V": 4.68, "PBE0-D3(BJ)": 4.55, "r²SCAN-D4": 4.61, "B2GP-PLYP-D3(BJ)": 4.67, "CCSD(T)": 4.5}, {"member": "e⁻ + Y(NEtMe)2(OH) → Y(NEtMe)2⁻ + OH (X = NEtMe, ethylmethylamido)", "ωB97M-V": 4.75, "PBE0-D3(BJ)": 4.6, "r²SCAN-D4": 4.69, "B2GP-PLYP-D3(BJ)": 4.74}, {"member": "e⁻ + Y(OH)(OEt)2 → Y(OEt)2⁻ + OH (X = OEt, ethoxo)", "ωB97M-V": 4.52, "PBE0-D3(BJ)": 4.34, "r²SCAN-D4": 4.46, "B2GP-PLYP-D3(BJ)": 4.46, "CCSD(T)": 4.35}, {"member": "e⁻ + Y(OH)(OiPr)2 → Y(OiPr)2⁻ + OH (X = OiPr, isopropoxo)", "ωB97M-V": 4.5, "PBE0-D3(BJ)": 4.33, "r²SCAN-D4": 4.44, "B2GP-PLYP-D3(BJ)": 4.45}], "agreement": {"margin": 0.05, "all methods": {"on_each_member's_sign": {"agree": 8, "disagree": 0}, "on_each_pair's_order": {"agree": 20, "disagree": 2, "too_close_to_tell": 6}}, "PBE0-D3(BJ) against ωB97M-V": {"on_each_member's_sign": {"agree": 8, "disagree": 0}, "on_each_pair's_order": {"agree": 24, "disagree": 0, "too_close_to_tell": 4}, "mean_difference": -0.141, "mean_absolute_difference_as_percent_of_the_mean_size": 3.4, "mean_absolute_difference_in_changes_between_members_as_percent_of_their_mean_size": 22.0}, "r²SCAN-D4 against ωB97M-V": {"on_each_member's_sign": {"agree": 8, "disagree": 0}, "on_each_pair's_order": {"agree": 24, "disagree": 1, "too_close_to_tell": 3}, "mean_difference": -0.04, "mean_absolute_difference_as_percent_of_the_mean_size": 2.5, "mean_absolute_difference_in_changes_between_members_as_percent_of_their_mean_size": 46.0}, "B2GP-PLYP-D3(BJ) against ωB97M-V": {"on_each_member's_sign": {"agree": 8, "disagree": 0}, "on_each_pair's_order": {"agree": 23, "disagree": 0, "too_close_to_tell": 5}, "mean_difference": -0.0512, "mean_absolute_difference_as_percent_of_the_mean_size": 1.1, "mean_absolute_difference_in_changes_between_members_as_percent_of_their_mean_size": 11.2}, "CCSD(T) against ωB97M-V": {"on_each_member's_sign": {"agree": 6, "disagree": 0}, "on_each_pair's_order": {"agree": 13, "disagree": 0, "too_close_to_tell": 2}, "mean_difference": -0.155, "mean_absolute_difference_as_percent_of_the_mean_size": 3.5, "mean_absolute_difference_in_changes_between_members_as_percent_of_their_mean_size": 20.8}}}]}